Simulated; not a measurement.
{"formula": "U2RhSi3", "space_group": "P6/mmm", "property": "a calculation that gave no result", "of": {"calculation": "the Raman spectrum"}, "method": {"name": "the Raman spectrum, for the crystal as relaxed in r²SCAN", "program": "dft"}, "notes": ["The remaining notes are on the crystal's structure and ground state.", "A partly filled 5f shell has several states in r²SCAN, and a calculation can end in one that is up to 0.1 eV per atom above the lowest, with another gap and another ranking of the magnetic orders. In our tests, r²SCAN's volumes for metals with moments on uranium ran from 4% too small to 7% too large.", "DFT can miss strong correlation in the 5f bands of uranium, so the real states at the Fermi level may be quite different.", "r²SCAN can give a metal moments that are too large, or that the real one lacks, and can choose the wrong order."], "caution": "The crystal's structure or ground state is in some doubt; see the notes after the results.", "structure": {"cell": {"a": 8.132, "c": 4.059}, "sites": [["U", "1a", 0, 0, 0], ["U", "3f", 0.5, 0, 0], ["Rh", "2d", "1/3", "2/3", 0.5], ["Si", "6m", 0.1652, 0.3304, 0.5]], "relaxed_in": "r²SCAN", "starting_structure": "a calculated one from the Open Quantum Materials Database"}, "ground_state": {"method": "r²SCAN", "program": "dft", "energy_above_hull_meV_per_atom": 0, "magnetic_order": "antiferromagnetic"}, "notes_on_the_results": {"notes": ["The electrons, or their response, did not reach self-consistency.", "The remaining notes are on the crystal's structure and ground state.", "The ground state's moments on uranium are the spins alone, without the orbital moments that spin–orbit coupling brings. The real moments on uranium, and their order, may be quite different, and in many such metals they vanish.", "In its magnetic order, a distortion shifts atoms by up to 0.02 Å, which is averaged out in the structure that is given."]}, "run_times": {"this_calculation": ["r²SCAN finite-difference Γ-point phonons with their ground state, with its SCF unconverged, 2 runs (24 atoms, 192 k-points, spin-polarised): 53 min to 2.1 h each on 16 vCPUs."]}}